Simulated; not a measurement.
{"formula": "Y5Si3", "space_group": "P6_3/mcm", "property": "shifts of the vibrations at Γ with pressure", "method": {"name": "harmonic modes at Γ, from force constants by perturbation theory in r²SCAN, in cells with 2% less and more volume, with the shape and atoms relaxed", "program": "The DFT code, with our own scripts for the modes and their slopes", "known_error": "In our only test on a metal, Sb, the slope was nearly twice the measured one, while in 14 insulators without moments, half of 62 measured slopes, all under 10 cm⁻¹ per GPa, were met within 0.4."}, "notes": ["A Grüneisen parameter is −d ln ν/d ln V, and a slope is that times the frequency over the bulk modulus, both at zero pressure and 0 K.", "Under 50 cm⁻¹ neither a Grüneisen parameter nor a slope counts as a value, since a small error in the forces can change them much.", "In our tests, two codes' Grüneisen parameters differed by up to 0.15 for lines above 170 cm⁻¹, and mostly by up to 0.4 for those from 90 to 150, and none under 90 was compared. For a line near 90 cm⁻¹ that pressure softens fast, they were −5.9 and −4.4.", "The k-points can move a metal's low modes far: in our tests a denser mesh raised one by half in one metal, and made a large imaginary one real in another."], "caution": "Some of these results are doubtful; see the notes after them.", "values": {"highest_mode_slope_cm-1_per_GPa": 5.3, "highest_mode_gruneisen_parameter": 1.38, "least_gruneisen_parameter_of_modes_from_50_cm-1": 0.6, "modes": [{"frequency_cm-1": 27, "symmetry": "E1g", "allowed_in": "Raman", "gruneisen_parameter": null, "slope_cm-1_per_GPa": null, "kinetic_energy_and_motion": "Y 84%, Si 16%"}, {"frequency_cm-1": 97, "symmetry": "E2g", "allowed_in": "Raman", "gruneisen_parameter": 1.4, "slope_cm-1_per_GPa": 1.9, "kinetic_energy_and_motion": "Y 99%"}, {"frequency_cm-1": 101, "symmetry": "A2u", "allowed_in": "infrared", "gruneisen_parameter": 1.5, "slope_cm-1_per_GPa": 2.0, "kinetic_energy_and_motion": "Y 86%"}, {"frequency_cm-1": 103, "symmetry": "E1g", "allowed_in": "Raman", "gruneisen_parameter": 0.6, "slope_cm-1_per_GPa": 0.8, "kinetic_energy_and_motion": "Y 94%"}, {"frequency_cm-1": 105, "symmetry": "E2u", "allowed_in": "neither Raman nor infrared", "gruneisen_parameter": 2.1, "slope_cm-1_per_GPa": 3.0, "kinetic_energy_and_motion": "Y 96%"}, {"frequency_cm-1": 117, "symmetry": "E2g", "allowed_in": "Raman", "gruneisen_parameter": 0.8, "slope_cm-1_per_GPa": 1.2, "kinetic_energy_and_motion": "Y 91%"}, {"frequency_cm-1": 124, "symmetry": "B1g", "allowed_in": "neither Raman nor infrared", "gruneisen_parameter": 1.5, "slope_cm-1_per_GPa": 2.4, "kinetic_energy_and_motion": "Y 100%"}, {"frequency_cm-1": 135, "symmetry": "E2u", "allowed_in": "neither Raman nor infrared", "gruneisen_parameter": 1.4, "slope_cm-1_per_GPa": 2.5, "kinetic_energy_and_motion": "Y 99%"}, {"frequency_cm-1": 135, "symmetry": "B2g", "allowed_in": "neither Raman nor infrared", "gruneisen_parameter": 2.3, "slope_cm-1_per_GPa": 4.2, "kinetic_energy_and_motion": "Y 98%"}, {"frequency_cm-1": 135, "symmetry": "E1u", "allowed_in": "infrared", "gruneisen_parameter": 1.0, "slope_cm-1_per_GPa": 1.8, "kinetic_energy_and_motion": "Y 97%"}, {"frequency_cm-1": 141, "symmetry": "A2g", "allowed_in": "neither Raman nor infrared", "gruneisen_parameter": 1.1, "slope_cm-1_per_GPa": 2.1, "kinetic_energy_and_motion": "Y 92%"}, {"frequency_cm-1": 147, "symmetry": "B2u", "allowed_in": "neither Raman nor infrared", "gruneisen_parameter": 1.2, "slope_cm-1_per_GPa": 2.3, "kinetic_energy_and_motion": "Y 97%"}, {"frequency_cm-1": 149, "symmetry": "B1u", "allowed_in": "neither Raman nor infrared", "gruneisen_parameter": 1.1, "slope_cm-1_per_GPa": 2.2, "kinetic_energy_and_motion": "Y 95%"}, {"frequency_cm-1": 159, "symmetry": "A1g", "allowed_in": "Raman", "gruneisen_parameter": 1.0, "slope_cm-1_per_GPa": 2.1, "kinetic_energy_and_motion": "Y 96%"}, {"frequency_cm-1": 165, "symmetry": "E1u", "allowed_in": "infrared", "gruneisen_parameter": 1.1, "slope_cm-1_per_GPa": 2.4, "kinetic_energy_and_motion": "Y 96%"}, {"frequency_cm-1": 175, "symmetry": "E2g", "allowed_in": "Raman", "gruneisen_parameter": 1.11, "slope_cm-1_per_GPa": 2.6, "kinetic_energy_and_motion": "Y 95%"}, {"frequency_cm-1": 179, "symmetry": "E2u", "allowed_in": "neither Raman nor infrared", "gruneisen_parameter": 1.76, "slope_cm-1_per_GPa": 4.2, "kinetic_energy_and_motion": "Si 95%; stretches Y–Si"}, {"frequency_cm-1": 200, "symmetry": "A2g", "allowed_in": "neither Raman nor infrared", "gruneisen_parameter": 0.77, "slope_cm-1_per_GPa": 2.1, "kinetic_energy_and_motion": "Y 96%"}, {"frequency_cm-1": 202, "symmetry": "B2g", "allowed_in": "neither Raman nor infrared", "gruneisen_parameter": 0.84, "slope_cm-1_per_GPa": 2.3, "kinetic_energy_and_motion": "Si 98%; stretches Y–Si"}, {"frequency_cm-1": 202, "symmetry": "A2u", "allowed_in": "infrared", "gruneisen_parameter": 1.85, "slope_cm-1_per_GPa": 5.0, "kinetic_energy_and_motion": "Si 71%, Y 29%; stretches Y–Si"}, {"frequency_cm-1": 203, "symmetry": "B1u", "allowed_in": "neither Raman nor infrared", "gruneisen_parameter": 1.02, "slope_cm-1_per_GPa": 2.8, "kinetic_energy_and_motion": "Y 98%"}, {"frequency_cm-1": 203, "symmetry": "E1g", "allowed_in": "Raman", "gruneisen_parameter": 1.64, "slope_cm-1_per_GPa": 4.4, "kinetic_energy_and_motion": "Si 79%, Y 21%; stretches Y–Si"}, {"frequency_cm-1": 259, "symmetry": "B1u", "allowed_in": "neither Raman nor infrared", "gruneisen_parameter": 1.32, "slope_cm-1_per_GPa": 4.6, "kinetic_energy_and_motion": "Si 93%; stretches Y–Si"}, {"frequency_cm-1": 265, "symmetry": "E1u", "allowed_in": "infrared", "gruneisen_parameter": 1.67, "slope_cm-1_per_GPa": 5.9, "kinetic_energy_and_motion": "Si 83%, Y 17%; stretches Y–Si"}, {"frequency_cm-1": 266, "symmetry": "E2g", "allowed_in": "Raman", "gruneisen_parameter": 1.58, "slope_cm-1_per_GPa": 5.6, "kinetic_energy_and_motion": "Si 94%; stretches Y–Si"}, {"frequency_cm-1": 269, "symmetry": "A1g", "allowed_in": "Raman", "gruneisen_parameter": 1.23, "slope_cm-1_per_GPa": 4.4, "kinetic_energy_and_motion": "Si 96%; stretches Y–Si"}, {"frequency_cm-1": 272, "symmetry": "A2g", "allowed_in": "neither Raman nor infrared", "gruneisen_parameter": 1.76, "slope_cm-1_per_GPa": 6.4, "kinetic_energy_and_motion": "Si 87%; stretches Y–Si"}, {"frequency_cm-1": 274, "symmetry": "E1u", "allowed_in": "infrared", "gruneisen_parameter": 1.28, "slope_cm-1_per_GPa": 4.7, "kinetic_energy_and_motion": "Si 94%; stretches Y–Si"}, {"frequency_cm-1": 280, "symmetry": "E2g", "allowed_in": "Raman", "gruneisen_parameter": 1.17, "slope_cm-1_per_GPa": 4.4, "kinetic_energy_and_motion": "Si 92%; stretches Y–Si"}, {"frequency_cm-1": 289, "symmetry": "B2u", "allowed_in": "neither Raman nor infrared", "gruneisen_parameter": 1.38, "slope_cm-1_per_GPa": 5.3, "kinetic_energy_and_motion": "Si 97%; stretches Y–Si"}], "bulk_modulus_GPa": 75, "percent_change_of_axes_for_1_percent_of_volume": {"a": 0.27, "c": 0.46}}, "structure": {"cell": {"a": 8.455, "c": 6.399}, "sites": [["Y", "4d", "1/3", "2/3", 0], ["Y", "6g", 0.2436, 0, 0.25], ["Si", "6g", 0.6062, 0, 0.25]], "relaxed_in": "r²SCAN", "starting_structure": "a calculated one from the Materials Project"}, "ground_state": {"method": "r²SCAN", "program": "dft", "energy_above_hull_meV_per_atom": 0, "magnetic_order": "none"}, "notes_on_the_results": {"notes": ["If it's really a metal, free electrons largely hide the infrared lines.", "A separate calculation of its harmonic spectrum, by frozen waves, found no imaginary mode at its own wavevectors.", "The remaining notes are on the crystal's structure and ground state.", "Learned potentials relaxed some other structures of this formula and put them higher, and DFT didn't calculate them, so one may still be lower."]}, "run_times": {"this_property": ["r²SCAN relaxation in a fixed cell, 5 runs (16 atoms, 288 k-points): from 9 s (1 step) to 16 s (3 steps) on 16 vCPUs (AMD EPYC), summing to 62 s.", "r²SCAN DFPT Γ-point phonons with their ground state, 3 runs (16 atoms, 288 k-points): 5.3 to 7.7 min each on 16 vCPUs (AMD EPYC), summing to 20 min.", "Together these used 5.7 vCPU-hours."]}}